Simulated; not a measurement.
{"formula": "La4GaTe3", "space_group": "P2/c", "property": "relaxed structure and formation energy", "method": {"name": "r²SCAN+rVV10", "program": "dft"}, "notes": ["A learned potential took the relaxation's first steps, and DFT finished it. No distortion of lower symmetry was looked for, except any that an order of spins or orbitals brings, so the crystal may be unstable against one.", "The values with spin–orbit coupling rest on a further run, with no atom moved. All the others leave it out.", "The hull is built from a list of measured and predicted phases of these elements, in the same method. Most of those were relaxed by a learned potential and then loosely by DFT, which in a few left the potential's cell as it was.", "The states at the Fermi level are averaged over about 0.1 eV.", "A label such as La1 counts that element's sites, in the structure's order.", "The formation energy is relative to double hcp La, α-Ga and trigonal Te.", "Our list of phases has no other structure of this formula, so none was compared."], "values": {"formation_energy_eV_per_atom": -1.573, "energy_above_hull_meV_per_atom": 10, "cohesive_energy_eV_per_atom": 5.01, "band_gap_eV": 0.0, "states_at_fermi_level_per_eV_per_atom": 0.38, "unenhanced_sommerfeld_coefficient_mJ_per_K2_per_mol_of_atoms": 0.9, "density_g_per_cm3": 6.26, "volume_Å3_per_atom": 33.42, "magnetic_order": "none", "formation_energy_with_spin_orbit_eV_per_atom": -1.569, "band_gap_with_spin_orbit_eV": 0.0, "states_at_fermi_level_with_spin_orbit_per_eV_per_atom": 0.38, "dimensions_of_bonding": 3, "is_polar": false, "nearest_neighbours_Å": {"La–Ga": 3.05, "La–Te": 3.21}, "neighbours": {"La1": "2 Ga at 3.11 and 3.13 Å and 4 Te at 3.23 to 3.35 Å", "La2": "1 Ga at 3.05 Å and 5 Te at 3.21 to 3.36 Å", "Ga": "6 La (2 at 3.05, 2 at 3.11 and 2 at 3.13 Å) [octahedron]", "Te1": "6 La (4 at 3.23 and 2 at 3.24 Å)", "Te2": "6 La (2 at 3.22, 2 at 3.35 and 2 at 3.36 Å)", "Te3": "6 La (2 at 3.21, 2 at 3.23 and 2 at 3.33 Å)"}, "lowest_mixture_of_other_formulas": [{"formula": "La6GaTe5", "space_group": "C2/m", "share_of_atoms": 0.868, "formation_energy_eV_per_atom": -1.68, "structure_is_from": "Alexandria"}, {"formula": "La3Ga2", "space_group": "C2/c", "share_of_atoms": 0.066, "formation_energy_eV_per_atom": -0.59, "structure_is_by_analogy": true}, {"formula": "La2Ga2Te", "space_group": "R-3m", "share_of_atoms": 0.066, "formation_energy_eV_per_atom": -1.283, "structure_is_by_analogy": true}], "energy_above_that_mixture_meV_per_atom": 10}, "structure": {"cell": {"a": 7.922, "b": 9.12, "c": 7.851, "beta": 109.46}, "sites": [["La", "4g", 0.2334, 0.1162, 0.0009], ["La", "4g", 0.2392, 0.3618, 0.4878], ["Ga", "2e", 0, 0.1277, 0.25], ["Te", "2e", 0, 0.6234, 0.25], ["Te", "2f", 0.5, 0.3779, 0.25], ["Te", "2f", 0.5, 0.8741, 0.25]], "relaxed_in": "r²SCAN+rVV10", "before_relaxation": {"source": "a calculated one from the Alexandria database", "space_group": "P2/c", "cell": {"a": 7.925, "b": 9.154, "c": 7.877, "beta": 109.52}, "sites": [["La", "4g", 0.2352, 0.1168, 0.0008], ["La", "4g", 0.2401, 0.3633, 0.489], ["Ga", "2e", 0, 0.1274, 0.25], ["Te", "2e", 0, 0.6241, 0.25], ["Te", "2f", 0.5, 0.3774, 0.25], ["Te", "2f", 0.5, 0.8739, 0.25]]}}, "notes_on_the_results": {"notes": ["Through its 4 Te, La1 shares edges with 5 La, and corners with 10 La (La–Te–La 85 to 178°). Through its 5 Te, La2 shares edges with 8 La, and corners with 9 La (La–Te–La 85 to 178°). That count leaves out Ga.", "The relaxed crystal is itself among the listed phases, one from Alexandria.", "No lower state came from starting with parallel spins."], "on_the_method": {"known_error": "On compounds with a large volume per atom in our tests, it missed measured formation enthalpies by 0.06 eV per atom and volumes by 1.7% on average. Its competing phases and elements may have used any of our builds. Put on one zero, their energies agreed within 0.13 meV per atom in nine of ten, but about one magnetic run in fifty ended in another state."}}, "run_times": {"relaxation_and_ground_state": ["The learned potential PET-MAD, first guess at the structure, which DFT may not use (16 atoms): 13 s on 4 vCPUs (AMD EPYC).", "r²SCAN+rVV10 single point (16 atoms, 16 k-points, spin-polarised): 40 s on 4 vCPUs (AMD EPYC).", "r²SCAN+rVV10 single point, 4 runs (16 atoms): from 12 s (60 k-points, light settings) to 31 s (180 k-points) on 16 vCPUs (AMD EPYC), summing to 83 s.", "r²SCAN+rVV10 relaxation (16 atoms, 72 k-points, 5 steps): 27 s on 16 vCPUs (AMD EPYC).", "r²SCAN+rVV10 single point with band energies (16 atoms, 90 k-points, bands at 162 k-points): 59 s on 16 vCPUs (AMD EPYC).", "r²SCAN+rVV10 single point with density of states (16 atoms, 40 k-points, 320-point k-mesh for the density of states): 28 s on 16 vCPUs (AMD EPYC).", "r²SCAN+rVV10+SOC single point with density of states (16 atoms, 40 k-points, 320-point k-mesh for the density of states): 1.9 min on 16 vCPUs (AMD EPYC).", "Together these used 87 vCPU-minutes."]}}